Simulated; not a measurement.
{"material": "amorphous Nb₀.₉Si₀.₁O₂.₄₅ on monolayer MoS₂", "family": "amorphous insulators on monolayer channels", "design": {"channel": "MoS2", "host": "Nb", "guest": "Si", "share": 0.1, "nitrogen": 0}, "what": "band alignment of amorphous Nb₀.₉Si₀.₁O₂.₄₅ and monolayer MoS₂, as the mean of 16 stacks", "method": "A stack is periodic, with one perfect trigonal prismatic sheet of 12 formula units between the two faces of a film of the insulator. The film was melted and quenched alone by the learned potential PET-MAD, with every mass set to 25 u, and four hydrogens on each face, which extra anions balance (two H₂O in an oxide). Restraints kept it within 21 Å, the anions apart, and each hydrogen on an anion near its face. That potential, with D3's dispersion, laid the sheet on the film and set the stack's height. Then r²SCAN+rVV10 relaxed its atoms for up to about eight steps at Γ, and r²SCAN at one other k-point lined up the sheet and the film's middle by the potentials at their atoms. The insulator's edges are medians over 6 cells of the glass alone, which PET-MAD quenched and r²SCAN relaxed. They are from PBE0 with 1/ε∞ of exact exchange, in one snapshot of PET-MAD's zero-point and 300 K vibrations. The sheet is cut from the 2H crystal, as r²SCAN+rVV10 relaxes that. Its edges are the free sheet's in HSE06, each moved as spin–orbit coupling moves r²SCAN's. The code is our DFT code, but for the crystal, the spin–orbit shifts and the glass's ε∞, which are VASP's. VASP is version 6.6.1, in our patched build r9 for the channel, and our patched build r10 for the permittivity. Stacks and cells of the glass are tested by their structures, with limits of our own, and those that fail are left out of the means. A stack fails if its film flew apart in the melt, if its film is polarised, if it holds a molecule of N₂, or if it partly crystallised. A cell of the glass fails for either of the last two reasons, and also counts as partly crystallised if neighbouring cations' bond-order vectors q₆ overlap by over 0.5 on average. One with a bond between two anions is also run in r²SCAN on 2×2×2 k-points, and fails unless it has a gap of at least 0.5 eV there. Any that fail several tests are counted under only one. The method's own check against measurements was made without these tests. A film counts as polarised if its ions' formal charges, such as −2 for O, add up to a dipole of over 15 e Å, or if its potential varies by over 1 eV with depth. That potential is r²SCAN's at the atoms, less the bulk glass's, averaged over each of six layers 3 Å deep, and without the part that the two surfaces share in the median of this design's films. In 4 of the 6 cells of the glass that count, the conduction edge passes over a different number of empty levels in the snapshot than at rest, so its shift with the vibrations is partly a change of level. PET-MAD gives forces in two ways, as the gradient of its energy and by a quicker direct prediction, which needn't agree with it. The glass alone was quenched with the gradient. The stacks, and the glasses in the method's own check against measurements, were quenched with the direct forces. The optical permittivity is from r²SCAN in VASP.", "check_against_measurements": {"summary": "This method failed its check, against 20 barriers for holes by photoemission on MoS₂ and WS₂ of one or more layers. A change of insulator was 1.31 eV off (root mean square), where 0.5 was allowed and predicting no change gives 1.28. The values were 1.0 eV off, and the worst, one each of TiO₂ and ZnO, 2.5 eV. Three changes of channel on silica were 0.95 eV off, against 0.57. Six conduction edges by internal photoemission were from 0.4 eV too low to 1.4 eV too high. These figures are from before hydrogen was tethered to the anions in the melt. The channel's gap, which the barrier for electrons subtracts, is unchecked, as are the density, the permittivity and the bonds.", "properties": {}}, "caveats": ["A stack has a gap if r²SCAN gives it over 0.3 eV at its one k-point. The others are averaged in, and the mean is unsound if they are the majority.", "By our own rule, a cell is partly crystallised if its cations' strongest Bragg peak is over half a perfect crystal's. Glassy ones have 0.15 to 0.4 of it, and some lie between.", "The hybrid's gaps of these glasses can miss those of real films by about 2 eV either way. Silica's is 9.9 eV against a measured 8.9 (Afanas'ev and Stesmans, 2000).", "The quick quench leaves defects in some films, such as molecules of water, or silicon with under four anions."], "caution": "Some of these results are doubtful; see the notes after them.", "percent_of_stacks_with_a_gap": 100.0, "channel_gap_ev": 2.088, "values": {"electron_barrier_ev": 0.395, "hole_barrier_ev": 2.517, "insulator_gap_ev": 5.0, "density_g_cm3": 3.742, "optical_permittivity": 3.997}, "standard_errors_of_sampling": {"electron_barrier_ev": 0.096, "hole_barrier_ev": 0.077, "insulator_gap_ev": 0.079, "density_g_cm3": 0.073, "optical_permittivity": 0.045}, "standard_deviation_between_stacks_ev": 0.257, "with_the_glass_edges_from": {"r2scan": {"electron_barrier_ev": -0.24, "hole_barrier_ev": 1.606}, "hse06": {"electron_barrier_ev": 0.087, "hole_barrier_ev": 2.308}, "dielectric_dependent_pbe0_at_rest": {"electron_barrier_ev": 0.442, "hole_barrier_ev": 2.701}}, "tests_of_the_structures": {"stacks": {"calculated": 16, "passed": 16}, "cells_of_the_glass": {"calculated": 6, "passed": 6}}, "estimate_for_four_sheets": {"how": "No such stack was calculated. Four free sheets' edges are placed by the potentials at their outermost sheet's atoms, in the monolayer's line-up. They are from a 6×6 k-mesh, which can widen the gap by about 0.1 eV.", "electron_barrier_ev": 0.403, "hole_barrier_ev": 3.057, "channel_gap_ev": 1.541}, "definitions": "The barrier for holes is the channel's valence edge less the insulator's, and that for electrons is the insulator's conduction edge less the channel's. By our own rule, the glass's valence edge passes over one filled level for every 20 anions, which in oxides usually puts it 0.2 to 0.7 eV under the highest, and with nitrogen can put it further. Its conduction edge passes over up to as many empty levels that are spread over fewer than ten atoms.", "notes_on_the_results": {"caveats": ["The barriers rest on the dipoles of the film's faces, which the potential and the assumed amount of hydrogen set, and the standard errors leave that out. The potential feels no long-range field, and nothing keeps a film unpolarised. So a stack's barriers are for the film's middle, between faces whose own can differ by up to 1 eV in the stacks that count. An insulator that is grown on a sheet may meet it quite differently, and its screening of the sheet's gap isn't included."]}, "run_times": ["r²SCAN and HSE06 on the channel in our DFT code, 2 runs (3 to 12 atoms): 8 to 30 s each on 16 vCPUs (AMD EPYC, Intel Xeon).", "melt and quench of the film with PET-MAD, 16 runs (119 atoms): 1,344 to 2,400 s each on 4 vCPUs (AMD EPYC).", "relaxation of the sheet on the film with PET-MAD and D3, 16 runs (155 atoms): 226 to 376 s each on 4 vCPUs (AMD EPYC, Intel Xeon).", "r²SCAN+rVV10 relaxation of the stack in our DFT code, 16 runs (155 atoms): 56 to 129 s each on 16 vCPUs (AMD EPYC, Intel Xeon).", "melt, quench and vibrations of the glass with PET-MAD, on its energy's gradient, 6 runs (100 atoms): 3,051 to 4,441 s each on 4 vCPUs (AMD EPYC).", "r²SCAN relaxation of the glass in our DFT code, 6 runs (100 atoms): 142 to 610 s each on 16 vCPUs (AMD EPYC, Intel Xeon).", "levels of the glass in our DFT code, once with HSE06 and twice with dielectric-dependent PBE0, 6 runs (100 atoms): 265 to 625 s each on 16 vCPUs (AMD EPYC, Intel Xeon)."]}